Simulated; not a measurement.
{"formula": "ZrN", "space_group": "Fm-3m", "property": "a calculation that gave no result", "of": "relaxed structure and ground state", "method": {"name": "AM05", "program": "VASP 6.6.1", "in_general": "The crystal is relaxed with density functional theory in VASP, a plane-wave PAW code, using AM05, a GGA functional, with spin. DFT starts from a learned potential's guess (PET-MAD or PET-OMat) where that lies near the starting structure, and from the starting structure too where the guess goes far. A few collinear magnetic orders are tried wherever a moment survives, and the relaxation keeps the starting symmetry unless such an order lowers it. All this is at 0 K, for perfectly ordered crystals, without zero-point energy, spin–orbit coupling, a Hubbard U or long-range dispersion forces. VASP gives the energies, forces and stresses, and our own optimiser moves the atoms and the cell, with the stress corrected for the finite cutoff."}, "notes": ["Its times may leave out other runs that it had begun."], "structure": {"relaxed_in": null, "starting_structure": "a measured one from the Crystallography Open Database", "before_relaxation": {"space_group": "Fm-3m", "cell": {"a": 4.578}, "sites": [["Zr", "4a", 0, 0, 0], ["N", "4b", 0.5, 0.5, 0.5]]}}, "notes_on_the_results": {"notes": ["The electrons did not reach self-consistency."]}, "run_times": {"this_calculation": ["VASP, AM05 single point, with its SCF unconverged (2 atoms, 6×6×6 k-mesh, spin-polarised, light settings): 2.0 min on 16 vCPUs (AMD EPYC).", "VASP, check of an input that wasn't run, unfinished, 2 runs: 1 to 2 s each on 16 vCPUs (AMD EPYC).", "VASP, AM05 single point (2 atoms, 6×6×6 k-mesh, spin-polarised, light settings): 1.9 min on 16 vCPUs (AMD EPYC).", "The learned potential PET-OMat, finite-difference Hessian to precondition DFT's relaxation (2 atoms): 9 s on 4 vCPUs (Intel Xeon).", "VASP, AM05 relaxation, with its SCF unconverged, 2 runs (2 atoms, 12×12×12 k-mesh): 50 to 56 s each on 16 vCPUs.", "Together these used 92 vCPU-minutes."]}}